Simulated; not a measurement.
{"formula": "Fr2NaAcF6", "space_group": "Fm-3m", "property": "refractive index and optical absorption", "method": {"name": "r²SCAN by independent particles, moved to HSE06's gap, without excitons, local fields, phonons or spin–orbit coupling", "program": "dft", "known_error": "In our tests on 54 crystals with direct gaps over 1.2 eV, it missed the refractive index measured below the gap by 3% on average, while Abbe numbers were about a quarter too high, and absorption near the edge was often only half the measured."}, "notes": ["The onsets rest on HSE06's gap, which is too narrow in such halides, and leave out excitons, which lower a real edge and so take back part of that error. In our tests on five, that gap lay from 1.5 eV under the measured edge of absorption to 0.3 above it.", "The remaining notes are on the crystal's structure and ground state.", "Nearly all the compounds of Fr from which the hull is built are copies of like elements' compounds, so a missing competing phase is likelier than usual.", "The gap of a halide in r²SCAN is typically 25 to 35% too narrow, by our tests.", "With spin–orbit coupling a gap in r²SCAN is usually too narrow, so it needn't be nearer the real one than the gap without."], "caution": "Some of these results are doubtful; see the notes after them.", "structure": {"cell": {"a": 9.458}, "sites": [["Fr", "8c", 0.25, 0.25, 0.25], ["Na", "4a", 0, 0, 0], ["Ac", "4b", 0.5, 0.5, 0.5], ["F", "24e", 0.246, 0, 0]], "relaxed_in": "r²SCAN", "starting_structure": "a guess, made by putting other elements into another crystal's structure, with its cell estimated from like compounds, by learned potentials and a fit to DFT's volumes"}, "values": {"refractive_index_at_long_wavelengths": 1.54, "electronic_permittivity": 2.38, "refractive_index_at_589_nm": 1.55, "abbe_number": 81, "onset_of_direct_absorption_at_1_per_μm_eV": 8.15, "onset_above_band_gap_eV": 0.4, "onset_of_direct_absorption_at_10_per_μm_eV": 8.99, "direct_absorption_at_589_nm_per_μm": 0, "efficiency_of_an_ideal_solar_cell_0.5_μm_thick_by_direct_absorption_percent": 0.0}, "ground_state": {"method": "r²SCAN", "program": "dft", "energy_above_hull_meV_per_atom": 36, "magnetic_order": "none"}, "notes_on_the_results": {"notes": ["Every transition is moved up by 1.11 eV, which makes the least direct gap 8.00 eV, as in HSE06. The band gap in HSE06 is 7.75 eV, and without phonons nothing is absorbed between the two.", "The transition across r²SCAN's least direct gap, at Γ, is weak: its Kane energy 2|p|²/m is 0.05 eV, as a mean over polarisations. That is summed over the 3 transitions within about 0.03 eV of the lowest. The first transition at that point whose mean Kane energy is 1 eV or more lies 0.14 eV higher.", "Up to 15 eV, the mean ε₂, smoothed by 0.1 eV, has peaks of 3.7 at 10.7 eV and 4.1 at 13.8 eV.", "Spin–orbit coupling, which is left out, narrows the least direct gap by 0.36 eV, and may move the onsets by as much."]}, "run_times": {"this_property": ["HSE06 single point with band energies (10 atoms, 3×3×3 k-mesh, bands at 4 k-points): 18 s on 16 vCPUs (Intel Xeon).", "r²SCAN single point with independent-particle optics, 2 runs (10 atoms, 5×5×5 k-mesh): 23 s (1 k-point for the optics, 42 empty bands) and 2.5 min (59 empty bands, k·p interpolation between the k-points) on 4 vCPUs (Intel Xeon).", "Together these used 16 vCPU-minutes."]}}